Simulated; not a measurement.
{"formula": "Zr4Ni2N", "space_group": "Fd-3m", "property": "relaxed structure and formation energy", "method": {"name": "r²SCAN", "program": "dft", "known_error": "On alloys and other crystals with few anions or none in our tests, it missed measured formation enthalpies by 0.05 eV per atom and volumes by 1.5% on average. Its competing phases and elements may have used one too. Put on one zero, their energies agreed within 0.13 meV per atom in nine of ten, but about one magnetic run in fifty ended in another state."}, "notes": ["A learned potential took the relaxation's first steps, and DFT finished it. No distortion of lower symmetry was looked for, except any that an order of spins or orbitals brings, so the crystal may be unstable against one.", "The hull is built from a list of measured and predicted phases of these elements, in the same method. Most of those were relaxed by a learned potential and then loosely by DFT, which in a few left the potential's cell as it was.", "In our tests the cohesive energies of 22 transition metals missed by 0.4 eV per atom on average, and a compound carries its elements' errors in proportion.", "The states at the Fermi level are averaged over about 0.1 eV.", "A label such as Zr1 counts that element's sites, in the structure's order.", "The formation energy is relative to ω-Zr (lower in r²SCAN than its usual form), ferromagnetic fcc Ni and N₂ molecules.", "Our list of phases has no other structure of this formula, so none was compared."], "values": {"formation_energy_eV_per_atom": -0.842, "energy_above_hull_meV_per_atom": 37, "cohesive_energy_eV_per_atom": 6.11, "band_gap_eV": 0.0, "states_at_fermi_level_per_eV_per_atom": 0.63, "unenhanced_sommerfeld_coefficient_mJ_per_K2_per_mol_of_atoms": 1.49, "density_g_per_cm3": 7.29, "volume_Å3_per_atom": 16.15, "magnetic_order": "none", "dimensions_of_bonding": 3, "is_polar": false, "nearest_neighbours_Å": {"Zr–N": 2.27, "Zr–Ni": 2.7}, "neighbours": {"Zr1": "6 Ni at 2.70 Å and 6 Zr at 3.18 Å [icosahedron]", "Zr2": "2 N at 2.27 Å (143° apart), 4 Ni (2 at 2.75 and 2 at 3.16 Å) and 10 Zr (4 at 3.16, 2 at 3.18 and 4 at 3.25 Å)", "Ni": "9 Zr (3 at 2.70, 3 at 2.75 and 3 at 3.16 Å) and 3 Ni at 3.15 Å", "N": "6 Zr at 2.27 Å [NZr₆ octahedron]"}, "lowest_mixture_of_other_formulas": [{"formula": "Zr3NiN", "space_group": "Cmcm", "share_of_atoms": 0.714, "formation_energy_eV_per_atom": -1.049, "structure_is_from": "Alexandria"}, {"formula": "ZrNi", "space_group": "Cmcm", "share_of_atoms": 0.286, "formation_energy_eV_per_atom": -0.456, "structure_is_from": "the Materials Project"}], "energy_above_that_mixture_meV_per_atom": 37}, "structure": {"origin_choice": 2, "cell": {"a": 12.185}, "sites": [["Zr", "16c", 0, 0, 0], ["Zr", "48f", 0.4415, 0.125, 0.125], ["Ni", "32e", 0.2163, 0.2163, 0.2163], ["N", "16d", 0.5, 0.5, 0.5]], "relaxed_in": "r²SCAN", "before_relaxation": {"source": "a calculated one from the Materials Project", "space_group": "Fd-3m", "origin_choice": 2, "cell": {"a": 12.276}, "sites": [["Zr", "16c", 0, 0, 0], ["Zr", "48f", 0.4415, 0.125, 0.125], ["Ni", "32e", 0.2142, 0.2142, 0.2142], ["N", "16d", 0.5, 0.5, 0.5]]}}, "notes_on_the_results": {"notes": ["The relaxed crystal is itself among the listed phases, one from the Materials Project, and the Materials Project or the COD lists a sample in its space group.", "No lower state came from starting with parallel or opposed spins. The first, coarse run had moments, which died in the relaxation."]}, "run_times": {"relaxation_and_ground_state": ["The learned potential PET-OMat, first guess at the structure, which DFT may not use (28 atoms): 8 s on 4 vCPUs (Intel Xeon).", "r²SCAN single point, 6 runs (28 atoms): from 16 s (4×4×4 k-mesh, light settings) to 57 s (4×4×4 k-mesh, spin-polarised, light settings) on 4 vCPUs (AMD EPYC), summing to 3.1 min.", "r²SCAN single point, 5 runs: from 12 s (28 atoms, 6×6×6 k-mesh) to 74 s (56 atoms, 32 k-points, spin-polarised, light settings) on 16 vCPUs (AMD EPYC), summing to 3.0 min.", "r²SCAN relaxation, 2 runs (28 atoms, 5×5×5 k-mesh, spin-polarised, 5 steps): 31 to 32 s each on 16 vCPUs (AMD EPYC).", "r²SCAN single point with band energies (28 atoms, 5×5×5 k-mesh, bands at 29 k-points): 17 s on 16 vCPUs (AMD EPYC).", "Together these used 82 vCPU-minutes."]}}